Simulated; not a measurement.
{"formula": "Y4Mg3", "space_group": "P6/mmm", "property": "magnetic ground state among collinear orders", "method": {"name": "r²SCAN", "program": "dft", "known_error": "On metals with no moment on V to Ni or in an f shell in our tests, it told rightly whether a magnet has a net moment or is an antiferromagnet in 4 of 7, gave moments to 7 of 18 that have no magnetic order, and made weak magnets' moments several times too large. Its competing phases and elements may have used any of our builds. Put on one zero, their energies agreed within 0.13 meV per atom in nine of ten, but about one magnetic run in fifty ended in another state."}, "caution": "Some of these results are doubtful; see the notes after them.", "values": {"magnetic_order": "none", "kind_of_order_is_decided_in_this_method": true, "net_moment_μB_per_formula_unit": 0.0}, "structure": {"cell": {"a": 6.068, "c": 6.358}, "sites": [["Y", "2c", "1/3", "2/3", 0], ["Y", "2e", 0, 0, 0.2469], ["Mg", "3g", 0.5, 0, 0.5]], "relaxed_in": "r²SCAN", "starting_structure": "a calculated one from the Alexandria database"}, "ground_state": {"method": "r²SCAN", "program": "dft", "energy_above_hull_meV_per_atom": 100}, "notes_on_the_results": {"notes": ["Another structure of this formula, one from Alexandria in space group I4/mmm, lies 52 meV per atom below the crystal.", "Weak moments appear on a coarse mesh of k-points, but not on the finest."]}}